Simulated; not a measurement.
{"formula": "BaZn3Sn3", "space_group": "R-3m", "property": "orbital make-up of the electronic states", "method": {"name": "r²SCAN, with Löwdin's projections of the states", "program": "our DFT code", "known_error": "In our tests on 61 crystals, our DFT code and VASP agreed within 0.05 eV on a centre and 1 point on a share nine times in ten, but another choice of orbitals often changes a share by 10 to 60% of itself, and typically moves a centre by 0.1 eV, or by 0.3 for an early metal's d and 0.7 for a metal's p."}, "notes": ["Our DFT code projects the states on free atoms' orbitals, made orthogonal by Löwdin's method, and our own script averages over energy, so counts and shares are approximate.", "A shell's centre is the mean energy of the middle 80% of its filled states, over all its element's atoms, and its marks are the means around their 10% and 90% points. Its count includes its share of the bonds, so a formally empty shell has one too.", "In our tests against measurement (in arXiv:1505.05245 and arXiv:2007.11150), r²SCAN put the d states of Zn and Cd 1.6 to 3.2 eV too high.", "Energies are from the Fermi level, and states are counted down to −17 eV. A shell may have gaps between its marks, so its centre is a mean and needn't be a level. Weight in a distant band can pull a mark far out, and the centre too.", "Densities of states are of both spins, and are converged to about 5%, except beside narrow peaks and in dips. Those at the Fermi level are averaged over about 0.1 eV, so beside a steep edge they take in its tail.", "The rest of the states lies in shells that aren't named, such as most elements' outer s, or in no orbital, as between the atoms. Most metals' empty p shells aren't projected on, so their neighbours' counts and shares take in part of that weight.", "The empty d shell of Ba is projected on for the shares, and not for the counts.", "The d shell of Ba is wide enough to take in part of the neighbours' states, so its weight at the Fermi level can be too high.", "These states are calculated without spin–orbit coupling, which would split Ba 5p and Sn 5p.", "The remaining notes are on the crystal's structure and ground state.", "r²SCAN puts grey tin, the reference for Sn, about 0.1 eV per atom too far below white tin, the metal (against the real difference in Mehl et al., arXiv:2010.07168). So a metal's formation energy can be about 0.1 eV too high for each Sn atom, as our fit to measured intermetallics also finds, with a wide scatter. That changes its energy above the hull only where elemental Sn is a competing phase."], "structure": {"cell": {"a": 6.792, "c": 27.568}, "sites": [["Ba", "6c", 0, 0, 0.1997], ["Zn", "18h", 0.1258, 0.8742, 0.6837], ["Sn", "18h", 0.1552, 0.8448, 0.0821]], "relaxed_in": "r²SCAN", "starting_structure": "a calculated one from the Alexandria database"}, "values": {"filled_shells": {"Ba 5p": {"electrons_per_atom": 6.0, "centre_eV": -13.99, "lower_mark_eV": -14.1, "upper_mark_eV": -13.7}, "Zn 3d": {"electrons_per_atom": 10.0, "centre_eV": -7.5, "lower_mark_eV": -8.0, "upper_mark_eV": -7.0}, "Sn 5s": {"electrons_per_atom": 1.7, "centre_eV": -6.77, "lower_mark_eV": -9.4, "upper_mark_eV": -2.7}, "Sn 5p": {"electrons_per_atom": 3.2, "centre_eV": -2.27, "lower_mark_eV": -6.8, "upper_mark_eV": -0.4}}, "states_at_the_fermi_level_per_eV_per_atom": 0.37, "mean_states_per_eV_per_atom_in_ranges_from_the_fermi_level": {"−1.5 to 0 eV": 0.52, "−0.3 to 0 eV": 0.4, "0 to 0.3 eV": 0.3, "0 to 1.5 eV": 0.28}, "shares_at_the_fermi_level_percent": {"Sn 5p": 63, "Ba 5d": 10, "Sn 5s": 7, "Zn 3d": 1, "the rest": 19}, "states_at_the_fermi_level_per_eV_per_atom_of_its_element": {"Ba 5d": 0.27, "Zn 3d": 0.008, "Sn 5s": 0.061, "Sn 5p": 0.55}}, "ground_state": {"method": "r²SCAN", "program": "our DFT code", "energy_above_hull_meV_per_atom": 125, "magnetic_order": "none"}, "notes_on_the_results": {"notes": ["Within 1.5 eV of the Fermi level the density of states, per eV and atom and averaged over about 0.1 eV, is highest (0.59) at −0.65 eV. Within 1.5 eV of the Fermi level it is lowest (0.19) at +0.40 eV.", "The remaining notes are on the crystal's structure and ground state.", "The crystal's relaxation began in space group R-3 with 14 atoms in the primitive cell, and ended within 0.03 Å of the higher symmetry of space group R-3m."]}, "run_times": {"this_property": ["Our DFT code, r²SCAN single point with density of states, 2 runs (14 atoms, 6×6×6 k-mesh, 12×12×12 k-mesh for the density of states): 83 s to 1.9 min each on 16 vCPUs (Intel Xeon).", "Of these, the runs added for the analysis of the shells (methods run: r²SCAN) used 22 vCPU-minutes.", "Of these, the runs added for the analysis of the Fermi level (methods run: r²SCAN) used 30 vCPU-minutes.", "A calculation may also rest on runs that weren't added for it."]}}